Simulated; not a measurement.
{"material": "amorphous Si₆₁La₃₉ oxynitride with 17% N", "nominal_atomic_percent": {"La": 14.64, "N": 10.62, "O": 51.84, "Si": 22.9}, "how_its_cells_were_made": "The learned potential PET-MAD-S 1.6 cooled 6 melts of about 100 atoms (starting temperature 3400 to 4200 K) at 75 to 92 K/ps, with its pressure corrected to DFT's, to 45% of their starting temperature, and then to 300 K in a few ps. VASP, in r²SCAN+rVV10 without spin, then relaxed each glass's atoms and volume at 0 K. Springs kept the hot anions from pairing. So fast a quench leaves more disorder than a real glass has, and the composition may really crystallise or unmix.", "cell": "Number 6 of 6. One cell's values scatter about the glass's.", "atoms_in_the_cell": {"La": 15, "N": 11, "O": 52, "Si": 23}, "structure": {"method": "A learned potential's quench, last relaxed in r²SCAN+rVV10 by our DFT code.", "cubic_cell_side_angstrom": 11.236, "positions_angstrom": {"La": [[9.05, 9.96, 3.25], [0.02, 6.5, 3.08], [5.16, 1.27, 0.12], [3.48, 1.54, 7.01], [1.96, 7.13, 10.66], [9.38, 10.93, 10.02], [5.57, 5.25, 11.0], [9.99, 1.28, 6.31], [8.67, 5.86, 8.53], [1.78, 3.04, 3.98], [5.0, 7.25, 7.84], [1.59, 5.35, 7.24], [7.75, 9.58, 6.7], [6.5, 1.47, 4.6], [0.65, 2.13, 9.6]], "N": [[2.94, 7.3, 6.24], [7.85, 1.65, 0.13], [5.52, 3.63, 4.04], [8.66, 4.44, 10.66], [1.92, 4.15, 10.79], [1.76, 10.02, 6.52], [1.06, 8.99, 9.09], [11.18, 5.8, 0.54], [6.45, 5.41, 1.91], [2.17, 10.59, 3.77], [4.49, 7.9, 3.73]], "O": [[7.58, 2.91, 2.65], [5.6, 10.45, 10.33], [3.33, 5.46, 4.09], [7.29, 0.39, 2.53], [1.33, 1.31, 5.74], [0.52, 5.13, 5.08], [11.21, 9.04, 2.43], [3.48, 3.75, 5.98], [7.16, 2.77, 9.05], [5.06, 5.91, 5.69], [8.72, 9.59, 0.55], [2.32, 0.35, 8.76], [7.81, 7.78, 2.06], [10.34, 3.03, 4.71], [4.81, 9.02, 1.24], [3.94, 0.59, 1.93], [8.89, 6.98, 11.02], [9.56, 8.52, 8.41], [1.03, 1.56, 2.48], [6.5, 6.01, 8.94], [3.75, 1.39, 4.52], [6.62, 8.08, 10.9], [0.06, 6.49, 8.91], [2.36, 3.29, 8.34], [11.1, 0.06, 8.2], [5.38, 8.99, 6.17], [5.34, 3.24, 1.27], [9.67, 1.23, 2.17], [8.01, 0.34, 8.12], [4.98, 10.55, 4.03], [10.9, 10.73, 4.85], [7.76, 7.21, 6.62], [3.84, 6.58, 1.06], [1.35, 8.21, 4.4], [7.92, 2.47, 6.5], [9.63, 2.15, 9.41], [5.75, 1.28, 7.15], [9.28, 5.33, 5.98], [10.95, 3.78, 7.19], [4.44, 3.27, 9.95], [11.21, 0.57, 0.11], [9.59, 7.62, 4.55], [7.1, 9.03, 4.34], [7.55, 6.08, 4.19], [11.05, 3.04, 0.69], [2.38, 8.38, 2.01], [1.33, 4.55, 2.31], [4.2, 8.17, 9.96], [0.35, 7.72, 6.76], [8.31, 11.21, 5.26], [9.13, 5.61, 2.07], [3.35, 5.62, 9.08]], "Si": [[9.5, 5.55, 0.41], [1.44, 9.23, 3.06], [5.51, 9.09, 4.53], [7.19, 1.75, 7.75], [5.24, 9.01, 10.89], [8.38, 2.82, 10.24], [3.08, 4.05, 9.61], [8.09, 1.59, 1.78], [4.49, 4.51, 4.95], [11.1, 1.53, 1.42], [1.22, 11.01, 5.17], [1.29, 10.44, 8.22], [8.02, 8.17, 0.48], [7.67, 6.23, 2.6], [3.85, 6.81, 4.89], [0.83, 4.37, 0.79], [1.66, 8.38, 6.02], [3.98, 7.86, 2.04], [8.54, 6.67, 5.31], [10.49, 4.27, 5.7], [11.11, 8.03, 8.35], [6.18, 3.86, 2.51], [3.67, 0.17, 3.44]]}}, "density": {"method": "The volume that VASP's r²SCAN+rVV10 gave after the learned potential's quench.", "known_error": "It was 4% from the measured density (root mean square) in 45 oxide glasses and dense films.", "g_per_cm3": 4.35}, "thermal_conductivity": {"method": "Calculated by the harmonic theory of Allen and Feldman, in r²SCAN+rVV10 without spin, by our plane-wave PAW DFT code. That relaxed the cell's atoms again at its volume, to 0.003 eV/Å, and found its force constants by perturbation theory, at 500 eV and Γ. They were interpolated to 4×4×4 wavevectors, with the long-ranged forces of the Born charges. A mode's diffusivity sums its couplings to the others by the heat flux, and we gave that sum's delta function a Gaussian's standard deviation of 1.3 meV, which is four spacings of the lower half of the modes. The modes have Bose–Einstein statistics, and the structure is frozen at every temperature. Anharmonicity, the long free paths of sound waves, any electrons' heat and a film's interfaces are left out.", "known_error": "It usually reads low, and it failed its check on films. For about 55 bulk oxide glasses at room temperature, it gave a median 0.8 of the measured value, and 0.65 to 1.1 for eight in ten. About a quarter of those were measured as diffusivities, which we multiplied by our own heat capacities. For 19 oxide and nitride films the median was 0.8 too, but that range was 0.5 to 1.6, and it predicted the changes between one laboratory's films no better than assuming none. In–Zn and In–Ga–Zn oxides read 0.45 to 0.75, and no oxide of Hf or Zr could be checked. Other temperatures are nearly unchecked, and the cold values can be much lower still, as Si₃N₄'s was at 100 K.", "at_300_k_w_per_m_k": 0.617, "along_x_y_and_z_at_300_k_w_per_m_k": [0.617, 0.611, 0.622], "by_temperature_w_per_m_k": {"100 K": 0.33, "150 K": 0.44, "200 K": 0.519, "250 K": 0.575, "300 K": 0.617, "400 K": 0.673, "500 K": 0.707, "600 K": 0.729}}, "dielectric_response": {"method": "Perturbation theory in r²SCAN+rVV10 by our DFT code, on a shifted 2×2×2 mesh, with the ions' part from the harmonic modes at Γ. One soft mode can dominate that part in a cell.", "known_error": "These weren't themselves checked against measurements. In 356 oxide cells both constants were a median 2% above those of a method in VASP, whose static constant erred by about 25% against measured oxides. That one was 1.6 to 1.8 times too high for five of nine films with much La or Zr, and only 0.4 to 0.6 of the four highest measured constants, those of Nb₂O₅, SrTa₂O₆, LaLuO₃ and a bismuth borate.", "electronic_dielectric_constant": 3.37, "static_dielectric_constant": 12.3, "mean_born_charges_e": {"La": 4.01, "N": -2.38, "O": -2.05, "Si": 3.15}}, "run_times": ["r²SCAN+rVV10 relaxation, perturbation theory with a field and Allen–Feldman sums in our DFT code (101 atoms): 619 s on 16 vCPUs (AMD EPYC)."]}